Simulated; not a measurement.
{"formula": "NiO", "space_group": "Fm-3m", "property": "the electronic permittivity and Born charges in a chosen functional, on the same structure", "method": {"name": "the electrons' response, starting from the crystal as relaxed in r²SCAN+U (U = 2.4 eV on Ni)", "program": "our DFT code", "settings": {"functional": "hse06"}, "run_in": "HSE06", "as_run": ["Our DFT code calculated the response to a field by perturbation theory in HSE06, on the structure from r²SCAN+U, in its magnetic order and averaged over that order's domains."], "by_quantity": ["birefringence: HSE06, on the structure from r²SCAN+U, of the electrons alone, at long wavelengths; in size", "electronic permittivity: HSE06, on the structure from r²SCAN+U", "refractive index: HSE06, on the structure from r²SCAN+U, of the electrons alone, at long wavelengths"], "in_general": "Perturbation theory in the chosen functional, with no U, gives the electrons' response to a uniform field, with local fields and exchange and correlation. The structure and magnetic order stay the ground state's, so a difference between functionals is the electrons' alone. Against about 20 crystals' measurements, the mean permittivity in PBEsol was typically 10% high, in r²SCAN 4% high and in HSE06 2% off, more at narrow gaps. Our DFT code, or in a repeat VASP, gives the permittivity and the Born charges, and our own scripts impose the crystal's symmetry and the charges' sum rule, and take square roots for the indices."}, "structure": {"cell": {"a": 4.183}, "sites": [["Ni", "4a", 0, 0, 0], ["O", "4b", 0.5, 0.5, 0.5]], "relaxed_in": "r²SCAN+U (U = 2.4 eV on Ni)", "starting_structure": "a measured one from the Crystallography Open Database"}, "values": {"electronic_permittivity_in_HSE06": 5.11, "refractive_index_in_HSE06": 2.26, "birefringence_in_HSE06": 0}, "notes_on_the_results": {"notes": ["Our DFT code calculated the response to a field by perturbation theory in HSE06, on the structure from r²SCAN+U, in its magnetic order and averaged over that order's domains.", "Electronic permittivity ε∞, with the ions held: 5.11. Well below the gap and above the vibrations, the mean gives a refractive index of 2.260.", "Born charges in e, as means over directions: Ni +2.20, O −2.20."]}, "run_times": {"this_calculation": ["Our DFT code, HSE06 single point (4 atoms, 64 k-points, spin-polarised): 27 s on 16 vCPUs (Intel Xeon).", "Our DFT code, HSE06 DFPT permittivity and Born charges with their ground state (4 atoms, 64 k-points, 256-point k-mesh for the field's response in a reduced basis, 4×4×4 k-mesh for the exact exchange in that response, spin-polarised): 16 min on 16 vCPUs (Intel Xeon).", "Together these used 4.5 vCPU-hours."]}}